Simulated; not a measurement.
{"material": "amorphous Si₈₆Al₁₄ oxynitride with 59% N", "family": "silicate glasses and oxynitrides", "design": {"base": "Si", "second": "Al", "second_percent": 14, "third": null, "third_percent": 0, "fourth": null, "fourth_percent": 0, "nitrogen": 59}, "nominal_atomic_percent": {"Al": 5.62, "N": 35.31, "O": 24.54, "Si": 34.53}, "method": "The learned potential PET-MAD-S 1.6 cooled 6 melts of about 102 atoms (starting temperature 3800 to 4200 K) at 84 to 93 K/ps, with its pressure corrected to DFT's, to 45% of their starting temperature, and then to 300 K in a few ps. r²SCAN+rVV10 then relaxed each glass's atoms and volume at 0 K. Springs kept the hot anions from pairing. So fast a quench leaves more disorder than a real glass has, and the composition may really crystallise or unmix. VASP then calculated the cells in r²SCAN+rVV10 at one k-point, without spin. A cell counts as relaxed if no force is over 0.15 eV/Å. A learned potential proposes how the ions follow a strain or a field, and directions in which it slides are pinned. That can leave one cell's modulus a fifth too high. The moduli are Voigt's averages, an upper bound. Neighbours are counted within 1.32 times the cation's usual distance to its three nearest anions, and their means are over the cations. The mean bond length averages each kind of bond's median. The formation energy is from the elements' crystals and molecules, whose runs had their own cutoff and k-meshes, with no correction. The electrons' responses are plain r²SCAN's. The spectrum is of independent electrons on a finer mesh, with the empty bands raised by HSE06's shift. Tauc's line is fitted where α is 30,000 to 200,000 per cm, and no gap is given where it ends well below the cells' lowest transitions. The index is at 633 nm, from ε∞ in a finite field, with that spectrum's dispersion.", "check_against_measurements": {"summary": "Against measurements on dense films and bulk glasses of oxides and oxynitrides, this method's mean error, and its root-mean-square error in a change, were: density 1% low and 5% (45 cases); Young's modulus 18% low and 21% (29 cases); index 1% high and 3% (34 cases); dielectric constant κ 3% low and 37% (76 cases); Tauc gap 13% low and 23% (31 cases, and 1 with no value). Over amorphous materials of all sorts, they were 1% high and 2% for 50 bond lengths, and 1% high and 13% for 53 coordination numbers. No formation energy or thermal conductivity was compared.", "properties": {"density": {"bar": "met", "least_change_taken_as_resolved": "12%"}, "Young's modulus": {"bar": "missed, with an error in a change of 21% (23% among films), against a bar of 11% and 64% for predicting no change", "least_change_taken_as_resolved": "26%"}, "refractive index": {"bar": "missed, with an error in a change of 4.1% among films, against a bar of 3.5% and 19% for predicting no change", "least_change_taken_as_resolved": "7%"}, "dielectric constant κ": {"bar": "missed, with an error in a change of 37% (45% among films), against a bar of 15% and 90% for predicting no change", "least_change_taken_as_resolved": "45%"}, "Tauc gap": {"bar": "missed, with an error in a change of 23%, against a bar of 9% and 39% for predicting no change", "least_change_taken_as_resolved": "26%"}, "mean bond length": {"bar": "missed, with an error in a change of 2.7% among films, against a bar of 2% and 22% for predicting no change", "least_change_taken_as_resolved": "4%"}, "mean coordination number": {"bar": "missed, with an error in a change of 13% (15% among films), against a bar of 10% and 69% for predicting no change", "least_change_taken_as_resolved": "17%"}}}, "density_g_per_cm3": {"mean": 2.877, "standard_error": 0.011, "cells": 6}, "youngs_modulus_gpa": {"mean": 184.939, "standard_error": 2.263, "cells": 6}, "refractive_index": {"mean": 1.841, "standard_error": 0.005, "cells": 4}, "static_dielectric_constant": {"mean": 7.157, "standard_error": 0.12, "cells": 4}, "tauc_gap_ev": {"mean": 4.695, "standard_error": 0.062, "cells": 4}, "mean_coordination": {"mean": 4.024, "standard_error": 0.014, "cells": 6}, "mean_bond_length_angstrom": {"mean": 1.726, "standard_error": 0.001, "cells": 6}, "formation_energy_ev_per_atom": {"mean": -1.78, "standard_error": 0.006, "cells": 6}, "reuss_lower_bound_on_youngs_modulus_gpa": 177.241, "neighbours": {"Al": {"N": {"number": 2.686, "median_distance_angstrom": 1.885}, "O": {"number": 1.514, "median_distance_angstrom": 1.805}}, "N": {"Al": {"number": 0.437, "median_distance_angstrom": 1.885}, "Si": {"number": 2.623, "median_distance_angstrom": 1.735}}, "O": {"Al": {"number": 0.353, "median_distance_angstrom": 1.805}, "Si": {"number": 1.833, "median_distance_angstrom": 1.639}}, "Si": {"N": {"number": 2.686, "median_distance_angstrom": 1.735}, "O": {"number": 1.31, "median_distance_angstrom": 1.639}}}, "spectrum": {"note": "Near and below the gap it includes the defect states that so fast a quench leaves.", "photon_energy_ev": [3.7, 4.2, 4.7, 5.2, 5.7, 6.2, 6.7, 7.2, 7.7], "epsilon_2": [0.001, 0.026, 0.072, 0.165, 0.282, 0.506, 0.776, 1.177, 1.63]}, "notes_on_the_results": {"remarks": ["HSE06's highest filled and lowest empty levels at Γ, which may be a defect's, lie 4.32, 4.27, 3.83, 3.67 eV apart in the cells. It puts the six levels on each side of the gap 0.94 eV further apart, on average, than r²SCAN does.", "Tauc's line is fitted to the cells' mean r²SCAN spectrum of independent electrons, raised by that much, where α is 30,000 to 200,000 cm⁻¹. α first reaches 10,000 cm⁻¹ at 4.80 eV and 100,000 cm⁻¹ at 6.60 eV.", "The cells' own indices are 1.843, 1.841, 1.828, 1.854, and those cells' mean density is 2.869 g/cm³."]}, "run_times": ["melt and quench on the learned potential PET-MAD-S 1.6 (with VASP's single points, to correct its pressure), 6 runs (100 to 102 atoms): 3,700 to 8,572 s each on 4 vCPUs (AMD EPYC, Intel Xeon).", "r²SCAN+rVV10 relaxation in VASP, 6 runs (100 to 102 atoms): 276 to 392 s each on 16 vCPUs (AMD EPYC).", "r²SCAN response to a field in VASP, 4 runs (100 to 102 atoms): 957 to 1,283 s each on 16 vCPUs (AMD EPYC).", "r²SCAN+rVV10 force constants in VASP, 4 runs (100 to 102 atoms): 597 to 851 s each on 16 vCPUs (AMD EPYC).", "r²SCAN+rVV10 elastic constants in VASP, 6 runs (100 to 102 atoms): 480 to 1,012 s each on 16 vCPUs (AMD EPYC).", "HSE06 levels in VASP, 4 runs (100 to 102 atoms): 133 to 184 s each on 16 vCPUs (AMD EPYC).", "r²SCAN optical spectrum in VASP, 4 runs (100 to 102 atoms): 388 to 647 s each on 16 vCPUs (AMD EPYC)."]}